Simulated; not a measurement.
{"fragment": "Ir", "formula": "Ir", "covered_by": "O*, 12 in the cell, or 11.0 a nm²", "face": "Ir(211)", "about": "Part of a network of reactions for the thermal atomic layer deposition of Ir on itself. The slab was cut from the crystal at rev-vdW-DF2's lattice (a = 3.859 Å), and is 8.5 Å thick, with its lowest 50% of atoms held. It has (111) terraces three atoms wide, between (100) steps. In rev-vdW-DF2's tests of this slab with Cl, CO and an adatom, a finer k-mesh than the energies' moved an energy of adsorption by up to 0.008 eV (0.4%), a wider cell (where the site was the same) by 0.009 eV (0.5%), and more held layers by 0.02 eV (1.2%), where the percentages are of those energies' mean size.", "method": "Plane-wave PAW DFT in our DFT code. rev-vdW-DF2 made the structures and vibrations, from starts that learned potentials proposed, and r²SCAN+rVV10, optB88-vdW and RPBE are single points on those structures. optB88-vdW is close kin to rev-vdW-DF2, so their agreement shows little. RPBE has no dispersion, so it binds large fragments too weakly, to the slab and to each other. A star marks what is adsorbed. Energies are electronic, with no zero-point energy unless they say so. PET-MAD ran with D3 dispersion. The slab is Ir72, with its lowest 36 atoms held, in a cell of 1.09 nm² by 22.5 Å, with a dipole correction. Its k-mesh is 2×2 shifted for structures and 3×3 shifted for energies, which are extrapolated from a Gaussian smearing of 0.2 eV. Each energy had a search for lower electronic states. rev-vdW-DF2's also tested for a magnet, and the other methods have spin only where it found one. In a bond or a structure the slab's atoms are marked (s) and the layer's (l), and z is from the slab's highest atom under the layer alone. Atoms count as bonded within 1.22 times the sum of their covalent radii plus 0.1 Å, and hollows of different stacking aren't told apart. Wavenumbers are with the slab held still, so by the reduced mass the stretch of a bond to one of its atoms is too low, by up to about half where that atom is much the lighter. The layer is held still too, so the stretch of a heavy atom's bond to one of its light atoms can be several times too low. The layer's copies are spectators, and whatever the equation names is added to them. Every structure has that same count, which stay whole on the slab but are arranged anew, and its energy is taken against the layer alone, as its own search arranged it, which needn't be the lowest way. What is added can squeeze the spectators into the rest of a small cell, which can cost more than on a wide face at this coverage. Only a metal atom that is added, bare or in a complex, may bond to spectators, and not if one of its ligands is their like. Any other bond to one counts as another species, and so as another step. Whether such a layer would form, or last at a process's temperature, isn't tested here.", "the_layer_alone_in_rev-vdW-DF2": {"copies_by_their_bonds": {"O to 3 Ir": 6, "O to 2 Ir": 6}}, "known_errors": ["Against 9 binding energies of H, O and small molecules on Ru, Rh and Ir, derived from measurements, the mean absolute error was 0.33 eV (29% of the mean size) in rev-vdW-DF2, 0.49 (43%) in r²SCAN+rVV10, 0.33 (29%) in optB88-vdW and 0.29 (25%) in RPBE. In rev-vdW-DF2, all of them were too strong. RPBE's error is mostly that of NH₃ and two alkanes, which it binds too weakly or not at all. In rev-vdW-DF2, 7 differences between them of over 0.2 eV (0.61 on average) were 25% off, and 100% had the right sign. So rev-vdW-DF2 missed our pass mark (0.2 eV and 25%, with differences under 50% off and 85% right in sign). Trends between faces are barely tested. No measured case had a halogen, a precursor or a large ligand, or was on Mo or a compound.", "That check is of clean faces. Among spectators only two values were checked, water's binding among O on Ru and CO's barrier to burning among O on Rh (with 0.44 of a layer, against the measured 0.5), and the mean absolute error was 0.18 eV (20% of the mean size) in rev-vdW-DF2, 0.33 (37%) in r²SCAN+rVV10, 0.18 (21%) in optB88-vdW and 0.27 (30%) in RPBE. These are too few for a pass.", "A lower arrangement may exist. A fragment that is no step's reactant has seldom had such a start.", "Of 161 random states and tops on covered faces, a search twice as long from another seed found one lower by over 0.1 eV for 29 (18%), by 1.12 eV at most, and only a higher one for 25. It found one for 1 of the 2 that had none.", "In 14 random cases with no spin in the narrower cells, VASP's r²SCAN+rVV10 gave the saddles' heights over their two ends within 0.008 eV of this program's on average (1.0% of their mean size), and 0.04 eV at worst."], "search": "The learned potential PET-MAD relaxed 62 starts, and then 32 changes to the lowest. Some were set aside, as a spectator rose out of contact with the slab (1 start). Another learned potential relaxed the lowest again. DFT relaxed 4 of the proposed structures.", "reaction": "Ir(solid) → Ir*", "its_energy_eV": {"covered": {"rev-vdW-DF2": 1.26, "r²SCAN+rVV10": 1.46, "optB88-vdW": 1.19, "RPBE": 0.67, "range": "0.79 eV, 69% of their mean size (0.27 eV without RPBE)", "signs": "agree"}, "clean": {"rev-vdW-DF2": 0.52, "r²SCAN+rVV10": 0.51, "optB88-vdW": 0.49, "RPBE": 0.47}}, "rise_from_the_clean_face_eV": {"rev-vdW-DF2": 0.74, "r²SCAN+rVV10": 0.95, "optB88-vdW": 0.7, "RPBE": 0.2, "range": "0.75 eV, 116% of their mean size (0.25 eV without RPBE)", "signs": "agree"}, "in_rev-vdW-DF2": {"bonded": "Ir to 5 Ir; Ir to a spectator's O (×2)", "bonded_on_the_clean_face": "Ir to 5 Ir", "bonds_to_the_slab_Å": {"Ir1–Ir(s)": [2.58, 2.62, 2.66, 2.79, 2.89]}, "bader_charge_e": 0.79, "work_function_eV": {"the_layer_alone": 6.22, "with_it": 6.74}, "wavenumbers_cm-1": "111 147 216", "to_the_nearest_spectators_Å": ["Ir1–O(l) 1.89", "Ir1–O(l) 1.91", "Ir1–O(l) 3.09"], "structure_Å": "Ir1 0.00 0.00 0.64; Ir(s) 0.70 -0.85 -1.69; Ir(s) -1.35 0.94 -1.61; Ir(s) 1.04 1.81 -0.94; Ir(s) -2.72 -0.76 -0.01; Ir(s) -0.65 -2.48 -0.05; O(l) -1.70 0.10 1.45; O(l) 1.89 -0.16 0.85; O(l) 0.70 -2.95 1.23"}, "doubts": ["Some of these results are doubtful; see the notes after them."], "notes_on_the_results": {"doubts": ["In rev-vdW-DF2 1 of 4 starts of Ir* didn't stay as they were. The lowest of those bonded to a spectator, or changed or pushed off one, 0.17 eV below the given state, which may be short-lived."]}, "run_times": ["a search for a fragment's layers with the learned potential PET-MAD (94 atoms): 4,144 s on 16 vCPUs (AMD EPYC).", "anneals by molecular dynamics, and relaxations with a learned potential, and not DFT (84 atoms): 70 s on one shared H100.", "relaxations with a learned potential, and not DFT, 2 runs (84 to 85 atoms): 2 s each on one shared H100.", "rev-vdW-DF2 relaxation of a slab in our DFT code, 9 runs (84 to 85 atoms): 65 to 318 s each on 16 vCPUs (AMD EPYC, Intel Xeon).", "rev-vdW-DF2 single point on a slab in our DFT code, with a search for lower electronic states, 4 runs (84 to 85 atoms): 48 to 383 s each on 16 vCPUs (AMD EPYC).", "a search for a fragment's poses with the learned potential PET-MAD (73 atoms): 60 s on 16 vCPUs (AMD EPYC).", "a search for a fragment's poses among spectators with the learned potential PET-MAD (85 atoms): 320 s on 16 vCPUs (AMD EPYC).", "r²SCAN+rVV10 single point on a slab in our DFT code, with a search for lower electronic states, 2 runs (84 to 85 atoms): 137 to 255 s each on 16 vCPUs (AMD EPYC).", "optB88-vdW single point on a slab in our DFT code, with a search for lower electronic states, 2 runs (84 to 85 atoms): 114 to 319 s each on 16 vCPUs (Intel Xeon).", "RPBE single point on a slab in our DFT code, with a search for lower electronic states, 2 runs (84 to 85 atoms): 39 to 56 s each on 16 vCPUs (AMD EPYC).", "rev-vdW-DF2 force constants of an adsorbate by finite differences in our DFT code (85 atoms): 148 s on 16 vCPUs (Intel Xeon)."]}